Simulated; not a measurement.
{"formula": "ScPdAg", "space_group": "Cmcm", "property": "plasma frequency and Fermi velocity", "method": {"name": "r²SCAN", "program": "The DFT code and BoltzTraP2 26.3.1", "known_error": "In our tests on 28 metals, its plasma frequencies missed the measured ones by 13% in the median and were mostly too high, most of all in the magnets Fe and FeSn, at 1.7 and 2.6 times the measured."}, "notes": ["BoltzTraP2 interpolated the bands from 316 irreducible k-points. The sums over the Fermi surface are at 300 K, without spin–orbit coupling. The plasma frequency is Drude's, unscreened. All electrons are taken to have one mean free path λ, which isn't calculated. Correlations that make electrons heavier are left out."], "values": {"plasma_frequency_eV": 3.61, "rms_fermi_velocity_1e5_m_per_s": 4.41, "resistivity_times_mean_free_path_1e-16_ohm_m2": 18.5, "lowest_plasma_frequency_eV": 3.07, "highest_plasma_frequency_eV": 3.93, "resistivity_times_mean_free_path_along_best_axis_1e-16_ohm_m2": 15.7, "resistivity_times_mean_free_path_along_worst_axis_1e-16_ohm_m2": 22.5}, "structure": {"cell": {"a": 3.916, "b": 12.696, "c": 4.259}, "sites": [["Sc", "4c", 0, 0.1079, 0.25], ["Pd", "4c", 0, 0.754, 0.25], ["Ag", "4c", 0, 0.4221, 0.25]], "relaxed_in": "r²SCAN", "starting_structure": "a calculated one from the Alexandria database"}, "ground_state": {"method": "r²SCAN", "program": "dft", "energy_above_hull_meV_per_atom": 66, "magnetic_order": "none"}, "notes_on_the_results": {"notes": ["The plasma frequency is 3.93 eV along a, 3.77 along c and 3.07 along b, with a root mean square of 3.61. On their own k-mesh, these sums have 0.45 states per eV and atom at the Fermi level.", "The resistivity times λ is 15.7 × 10⁻¹⁶ Ω m² along a, 18.4 along c and 22.5 along b, with a harmonic mean of 18.5."]}, "run_times": {"this_property": ["r²SCAN single point with band energies (6 atoms, 400 k-points, bands at 132 k-points): 41 s on 4 vCPUs (Intel Xeon).", "r²SCAN single point with band energies, 2 runs (6 atoms, 400 k-points): 9 s (bands at 316 k-points) and 12 s (bands at 320 k-points) on 16 vCPUs (Intel Xeon).", "BoltzTraP2, band interpolation and Boltzmann transport, 2 runs (6 atoms, 4 bands): 8 s (132 irreducible k-points) and 8 s (316 irreducible k-points) on 4 vCPUs (AMD EPYC).", "Together these used 9.4 vCPU-minutes."]}}